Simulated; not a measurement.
{"formula": "MgWRh2", "space_group": "P4/mmm", "property": "optical response and colour of a metal", "method": {"name": "r²SCAN", "program": "dft", "known_error": "In our tests on 21 metals, its reflectance near 633 nm missed the measured one by 4 percentage points in the median, but by 19 to 28 in copper, TiN and AuAl₂, and in an earlier test by 38 in VN."}, "notes": ["The spectrum is that of independent particles, without local fields or spin–orbit coupling. The free electrons' damping isn't calculated, but taken as 0.1 eV. The transitions between bands are smeared by 0.1 eV, and their lifetimes, which would smooth peaks and dips, are left out.", "A reflectance is a flat surface's at normal incidence, and the colour is that of its mirror reflection in daylight. They and ε are means over polarisations. The film is free-standing and has that mean ε, and the sunlight is AM1.5G. The sphere is far smaller than the wavelength, and a value for a range is a mean over photon energy.", "The lowest plasmon is taken as the first energy at which ε₁ rises through zero with an ε₂ under 2, or under 5 if that zero is sharp. The strongest peak of energy loss can lie far higher. Over 8 eV ε₁ often grazes zero, so the plasmon can be many eV wide, and another zero could have counted. Its energy hasn't been tested against measurement."], "structure": {"cell": {"a": 2.869, "c": 7.168}, "sites": [["Mg", "1a", 0, 0, 0], ["W", "1b", 0, 0, 0.5], ["Rh", "2h", 0.5, 0.5, 0.2548]], "relaxed_in": "r²SCAN", "starting_structure": "a calculated one from the Alexandria database"}, "values": {"unscreened_plasma_energy_of_free_electrons_eV": 6.45, "least_unscreened_plasma_energy_over_polarisations_eV": 6.25, "polarisation_of_plasmon_and_onset": "none, as they are those of the mean ε", "lowest_plasmon_eV": 11.18, "interband_onset_eV": null, "reflectance_percent": {"450 nm": 57, "550 nm": 58, "633 nm": 59, "650 nm": 59}, "permittivity_at_633_nm": {"ε1": -1.6, "ε2": 24}, "interband_ε2": {"0.5 eV": 21, "0.75 eV": 22, "1 eV": 30, "1.25 eV": 34, "1.5 eV": 32, "2 eV": 23, "3 eV": 17, "5 eV": 11}, "plasmonic_quality_−ε1/ε2_at_633_nm": 0.07, "colour_CIELAB": {"L*": 81, "a*": 1, "b*": 1, "C*": 2}, "sunlight_absorbed_by_an_opaque_piece_percent": 36, "daylight_through_a_10_nm_film_percent": 18, "width_of_hyperbolic_range_eV": 0.0, "absorption_of_a_small_sphere_in_water_um2_per_um3": {"400 to 700 nm": 13, "700 to 1350 nm": 4.3}, "mean_interband_ε2_from_800_to_2500_nm": 28}, "ground_state": {"method": "r²SCAN", "program": "dft", "energy_above_hull_meV_per_atom": 51, "magnetic_order": "none"}, "notes_on_the_results": {"notes": ["The free electrons' plasma energy is 6.45 eV (6.2 across c and 6.8 along c). With the transitions between bands, the lowest plasmon lies at 11.18 eV, where the mean ε₁ rises through zero and ε₂, with the free electrons' part, is 1.9.", "Up to 8 eV, the mean ε₂ of the transitions between bands has a local peak of 34 at 1.2 eV. It is already over 1 at 0.3 eV, the lowest energy that is looked at, so no onset is given. A clear window, in which it stays under 1 just above the plasmon, is looked for only where the plasmon lies under 5 eV.", "At 633 nm, by axis, ε is 2.6 + 25i across c and −10 + 20i along c. Depending on the polarisation, it reflects 56% across c and 65% along c, a contrast of 9 points.", "The absorption of a small sphere of it in water has no strong, clear peak between 0.5 and 5 eV, but rises to 52 μm² per μm³ by 5 eV. The sphere's plasmon needs ε₁ near −3.5 and a small ε₂.", "From 3.29 eV to 4.29 eV, ε₁ is negative for one polarisation and positive for another, and that is the widest of several such stretches. But to count as hyperbolic it has to be larger in size than ε₂ in both, and no such range is 0.05 eV wide. Within that stretch it comes nearest at 3.72 eV, where ε is −5.1 + 15i across c and 4.7 + 14i along c."]}, "run_times": {"this_property": ["r²SCAN single point with independent-particle optics (4 atoms, 968 k-points, 34 empty bands): 8.7 min on 4 vCPUs (AMD EPYC)."]}}